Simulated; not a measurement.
{"formula": "Ca2Rh3IrSb4", "space_group": "P-4m2", "property": "magnetic ground state among collinear orders", "method": {"name": "r²SCAN", "program": "dft", "known_error": "On metals with no moment on V to Ni or in an f shell in our tests, it told rightly whether a magnet has a net moment or is an antiferromagnet in 4 of 7, gave moments to 7 of 18 that have no magnetic order, and made weak magnets' moments several times too large. Its competing phases and elements may have used any of our builds. Put on one zero, their energies agreed within 0.13 meV per atom in nine of ten, but about one magnetic run in fifty ended in another state."}, "notes": ["The moments are spins alone, and a site's is that within a sphere whose radius is about 0.4 of its atom's shortest bond.", "A label such as Rh1 counts that element's sites, in the structure's order.", "The values with spin–orbit coupling rest on a further run, with no atom moved and the spins started along c. All the others leave it out.", "The polarisation is averaged over about 0.1 eV."], "caution": "Some of these results are doubtful; see the notes after them.", "values": {"magnetic_order": "ferromagnetic", "kind_of_order_is_decided_in_this_method": false, "net_moment_μB_per_formula_unit": 0.21, "magnetisation_T": 0.011, "site_moments_μB": {"Rh1": 0.13, "Ir": 0.08}, "spin_polarisation_at_fermi_level_percent": 15, "with_spin_orbit": {"sizes_of_spin_moments_μB": {"Rh": {"from": 0.01, "to": 0.12}}, "net_spin_moment_μB_per_formula_unit": 0.19}, "without_it_on_the_same_k_points": {"sizes_of_spin_moments_μB": {"Rh": {"from": 0.01, "to": 0.17}}, "net_spin_moment_μB_per_formula_unit": 0.27}, "list_of_orders": [{"order": "parallel spins", "energy_meV_per_magnetic_atom": 0}, {"order": "no moments", "energy_meV_per_magnetic_atom": 0.3}]}, "structure": {"cell": {"a": 4.433, "c": 10.78}, "sites": [["Ca", "2g", 0, 0.5, 0.2453], ["Rh", "1a", 0, 0, 0], ["Rh", "2g", 0, 0.5, 0.6282], ["Ir", "1b", 0.5, 0.5, 0], ["Sb", "1c", 0.5, 0.5, 0.5], ["Sb", "1d", 0, 0, 0.5], ["Sb", "2g", 0, 0.5, 0.8665]], "relaxed_in": "r²SCAN", "starting_structure": "a calculated one from the Alexandria database"}, "ground_state": {"method": "r²SCAN", "program": "dft", "energy_above_hull_meV_per_atom": 66}, "notes_on_the_results": {"notes": ["By their coarse meshes of k-points, the list's energies can be several meV off.", "The magnetic order is undecided, since the lowest states are too close to rank with confidence. The values are for one of them. DFT often gives a metal weak moments that the real one lacks, so this one's may not be real.", "No state is clearly lower than this one, of those found from five collinear starts. The list's distances and energies, per magnetic atom, are from rougher runs with fewer k-points, on the structure relaxed from parallel spins. With the full k-points, and relaxed only where that promised a gain, the best other state lies 0.6 meV per magnetic atom higher. One rougher run, whose opposed spins are slight within the atomic spheres, ended 0.3 meV per magnetic atom below parallel spins, and isn't counted among the other states. The atoms that count as magnetic here are 1/3 of the Rh and all of the Ir."]}}